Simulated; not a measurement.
{"title": "The residual resistivity of amorphous Mo45Si30N25", "composition, at.%": {"Mo": 45.0, "Si": 30.0, "N": 25.0}, "series": ["The residual resistivity of amorphous Mo–Si–N with Mo:Si about 3:2", "The residual resistivity of amorphous Mo–Si–N with about 25 at.% N"], "method": "The Kubo–Greenwood formula, summed by our own script on the levels and velocities of plane-wave PAW DFT in VASP 6.6.1, in r²SCAN, PBEsol and LDA, all on structures that PBEsol relaxed at 520 eV on 2×2×2 k-points. Each method has one self-consistent run on each cell, on 8 other inequivalent k-points, at 400 eV, with a Gaussian smearing of 0.1 eV and the PBE PAW datasets N, Si and Mo. The runs have no spin, and no moments were tried. A periodic cell conducts perfectly by itself, so each one's conductivity, as a mean over directions, was summed with an added scattering rate η of 0.1 to 0.5 eV (a Lorentzian's half width), and fitted to 1/(ρ + aη) + cη. The result is the cells' mean ρ, and the extrapolation is our own. The atoms are at rest, so it leaves out phonons, as well as grain boundaries, surfaces, spin–orbit coupling and localisation beyond the cell.", "structures found by": "Three glasses of 140 atoms in a cube were quenched on the learned potential PET-MAD-XS, which has no spin, with every mass set to 40 u. Each random packing was held at 4200 K for 4 ps, cooled to 1260 K at a fixed volume, in 20 ps, and then further at zero pressure. The learned potential PET-MAD relaxed its atoms, and PBEsol then relaxed those and its volume. That is a far faster quench than any real one, and a deposited film may be less dense, differently ordered, partly crystalline or of several phases.", "our tests": "We haven't tested the size of the glass's cell, or the speed of its quench.", "lab check": "This method missed its lab check on glasses. r²SCAN (or PBEsol, for one with moments) was off by a factor of 1.5 on average, where our limit for passing is 1.35, against the measured resistivities of 14 amorphous alloys of transition metals with Si, Al or N. It was too low for 12 of them, and sevenfold too low for the richest in Si. It also put two of Ti with Si in the wrong order, among three pairs that differ only in composition. All were of two elements, only one had N, and none had Cu, Ru, Rh, Ir, B, C, O or two transition metals.", "doubts": ["Some of these results are doubtful; see the notes after them."], "results": {"r²SCAN": {"the residual resistivity, in µΩ·cm": 244, "the same from each cell alone, µΩ·cm": [247, 240, 244], "the same from η of 0.2 to 0.6 eV, µΩ·cm": 241, "states at the Fermi level, per eV and atom": 0.44}, "PBEsol": {"the residual resistivity, in µΩ·cm": 230, "the same from each cell alone, µΩ·cm": [234, 228, 227], "the same from η of 0.2 to 0.6 eV, µΩ·cm": 227, "states at the Fermi level, per eV and atom": 0.48}, "LDA": {"the residual resistivity, in µΩ·cm": 228, "the same from each cell alone, µΩ·cm": [233, 227, 226], "the same from η of 0.2 to 0.6 eV, µΩ·cm": 226, "states at the Fermi level, per eV and atom": 0.49}}, "the methods' range, as % of their mean": 7, "each element's rough share of the states at the Fermi level within the atoms' spheres, in r²SCAN, %": {"Mo": 91, "Si": 4, "N": 5}, "the relaxed cells, in PBEsol": {"density, g/cm³": 7.07, "shortest and typical distance from an atom of the first element to the nearest of the second, Å": {"N–N": [2.44, 2.65], "N–Si": [1.68, 1.78], "N–Mo": [1.93, 2.04], "Si–Si": [2.32, 2.51], "Si–Mo": [2.36, 2.49], "Mo–Mo": [2.41, 2.71]}}, "the first cell": {"vectors, Å": [[12.147, 0.0, 0.0], [0.0, 12.147, 0.0], [0.0, 0.0, 12.147]], "atoms, Å": [["N", 12.07, 9.32, 1.48], ["N", 7.65, 6.15, 10.78], ["N", 10.77, 4.99, 8.74], ["N", 12.02, 1.26, 0.48], ["N", 9.16, 3.09, 8.97], ["N", 11.23, 1.41, 8.48], ["N", 6.65, 5.56, 2.39], ["N", 3.55, 10.07, 11.83], ["N", 4.17, 2.64, 9.08], ["N", 11.01, 11.36, 4.93], ["N", 0.62, 11.92, 7.34], ["N", 1.48, 11.16, 3.05], ["N", 8.02, 11.48, 2.88], ["N", 5.73, 1.25, 5.14], ["N", 1.3, 3.15, 8.49], ["N", 8.11, 3.72, 11.38], ["N", 10.36, 3.15, 0.93], ["N", 11.41, 6.94, 12.08], ["N", 1.37, 0.96, 10.12], ["N", 3.89, 1.34, 11.43], ["N", 2.11, 3.4, 11.43], ["N", 11.75, 3.28, 10.57], ["N", 10.44, 8.98, 10.95], ["N", 9.08, 10.16, 0.82], ["N", 11.56, 11.54, 10.33], ["N", 8.84, 6.36, 0.85], ["N", 3.31, 3.81, 2.82], ["N", 1.69, 11.67, 0.23], ["N", 4.19, 4.43, 6.73], ["N", 9.62, 1.34, 10.85], ["N", 1.21, 9.06, 11.44], ["N", 3.33, 1.09, 2.07], ["N", 9.86, 9.31, 3.06], ["N", 11.2, 3.41, 5.55], ["N", 5.3, 11.25, 2.13], ["Si", 0.22, 0.21, 8.97], ["Si", 5.57, 9.65, 3.72], ["Si", 8.89, 2.68, 3.43], ["Si", 10.52, 2.36, 9.74], ["Si", 1.66, 6.41, 9.75], ["Si", 6.16, 5.44, 5.25], ["Si", 0.45, 0.2, 11.45], ["Si", 11.14, 1.87, 4.65], ["Si", 4.06, 1.11, 8.11], ["Si", 1.62, 10.37, 7.41], ["Si", 7.27, 0.01, 11.66], ["Si", 11.61, 6.28, 3.46], ["Si", 9.68, 11.49, 1.77], ["Si", 8.96, 2.41, 0.11], ["Si", 9.79, 11.71, 10.35], ["Si", 8.45, 8.1, 8.9], ["Si", 2.14, 6.71, 4.89], ["Si", 4.48, 6.65, 4.04], ["Si", 11.78, 8.64, 12.05], ["Si", 5.89, 2.95, 1.07], ["Si", 5.29, 10.37, 6.1], ["Si", 6.83, 11.11, 9.34], ["Si", 10.77, 9.04, 9.21], ["Si", 0.94, 2.87, 3.03], ["Si", 6.78, 3.14, 10.35], ["Si", 8.07, 11.1, 5.96], ["Si", 8.58, 1.42, 6.39], ["Si", 3.95, 5.82, 10.04], ["Si", 10.92, 9.57, 6.77], ["Si", 2.89, 10.54, 5.37], ["Si", 4.87, 6.62, 0.16], ["Si", 8.25, 6.96, 4.46], ["Si", 5.3, 6.83, 7.6], ["Si", 1.23, 2.71, 10.13], ["Si", 8.47, 8.67, 6.36], ["Si", 11.95, 5.75, 1.05], ["Si", 1.65, 9.72, 9.81], ["Si", 2.93, 7.28, 1.61], ["Si", 6.67, 8.34, 0.09], ["Si", 0.01, 6.75, 6.11], ["Si", 8.06, 4.02, 5.46], ["Si", 2.11, 2.16, 5.06], ["Mo", 6.15, 7.95, 5.4], ["Mo", 4.6, 2.14, 3.39], ["Mo", 0.21, 3.37, 0.47], ["Mo", 9.49, 7.05, 11.15], ["Mo", 3.13, 8.1, 11.36], ["Mo", 1.26, 0.67, 1.96], ["Mo", 6.33, 11.91, 4.01], ["Mo", 7.7, 1.13, 1.81], ["Mo", 11.59, 10.57, 3.18], ["Mo", 4.36, 3.33, 11.07], ["Mo", 1.73, 5.25, 2.56], ["Mo", 2.87, 5.9, 7.34], ["Mo", 8.81, 5.47, 2.59], ["Mo", 10.89, 1.53, 2.14], ["Mo", 0.55, 4.94, 7.89], ["Mo", 5.31, 9.97, 10.82], ["Mo", 3.54, 8.37, 6.49], ["Mo", 0.84, 4.47, 5.15], ["Mo", 7.71, 6.15, 7.22], ["Mo", 5.03, 0.66, 0.81], ["Mo", 6.34, 0.31, 7.13], ["Mo", 7.06, 10.45, 1.33], ["Mo", 3.98, 10.82, 8.34], ["Mo", 6.11, 7.24, 10.06], ["Mo", 0.9, 12.03, 4.91], ["Mo", 11.64, 5.43, 10.53], ["Mo", 3.53, 8.25, 8.92], ["Mo", 8.83, 8.27, 1.62], ["Mo", 3.9, 0.63, 5.72], ["Mo", 5.58, 3.03, 5.98], ["Mo", 6.31, 7.57, 2.43], ["Mo", 9.98, 3.86, 7.19], ["Mo", 1.95, 9.87, 1.11], ["Mo", 10.93, 4.09, 2.74], ["Mo", 7.38, 3.2, 7.76], ["Mo", 3.53, 11.52, 3.08], ["Mo", 8.41, 9.78, 11.1], ["Mo", 9.31, 0.25, 4.23], ["Mo", 3.66, 4.49, 4.71], ["Mo", 4.65, 5.08, 1.99], ["Mo", 6.25, 9.08, 8.05], ["Mo", 8.08, 1.21, 9.16], ["Mo", 10.18, 5.47, 5.29], ["Mo", 8.95, 10.56, 8.21], ["Mo", 10.31, 6.74, 7.94], ["Mo", 3.14, 11.75, 10.75], ["Mo", 8.05, 9.61, 3.96], ["Mo", 2.4, 5.35, 12.0], ["Mo", 4.59, 9.38, 1.32], ["Mo", 5.3, 4.48, 8.51], ["Mo", 8.71, 5.03, 9.54], ["Mo", 5.46, 0.88, 10.11], ["Mo", 0.86, 8.96, 5.31], ["Mo", 6.74, 3.78, 3.36], ["Mo", 0.9, 8.12, 2.87], ["Mo", 0.65, 8.13, 8.1], ["Mo", 2.85, 3.08, 7.26], ["Mo", 10.68, 0.08, 6.69], ["Mo", 10.48, 8.23, 4.59], ["Mo", 3.3, 8.72, 3.67], ["Mo", 0.23, 2.29, 6.92], ["Mo", 3.02, 2.81, 1.11], ["Mo", 7.02, 5.23, 0.38]]}, "notes_on_the_results": {"doubts": ["Its Si atoms have on average 0.8 N within 2.2 Å. So fast a quench keeps much of the melt's chemical order, and a real film may have more such bonds, and another resistivity."]}, "run_times": ["melting and quenching, on the learned potential PET-MAD-XS, 3 runs (140 atoms): 1,316 to 1,479 s each on 4 vCPUs (AMD EPYC).", "relaxations with the learned potential PET-MAD, and not DFT, 3 runs (140 atoms): 24 to 56 s each on 4 vCPUs (AMD EPYC).", "PBEsol relaxation, in VASP, 8 runs (140 atoms): 318 to 3,216 s each on 32 vCPUs (AMD EPYC, Intel Xeon).", "r²SCAN single point with optical matrix elements, in VASP, 3 runs (140 atoms): 743 to 990 s each on 32 vCPUs (AMD EPYC).", "PBEsol single point with optical matrix elements, in VASP, 3 runs (140 atoms): 555 to 731 s each on 32 vCPUs (AMD EPYC, Intel Xeon).", "LDA single point with optical matrix elements, in VASP, 3 runs (140 atoms): 600 to 801 s each on 32 vCPUs (AMD EPYC)."]}